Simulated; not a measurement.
{"formula": "CuH10C10P2O2I", "space_group": "C2", "property": "Bader charges", "method": {"name": "r²SCAN+rVV10, with Bader's analysis of the density", "program": "our DFT code", "known_error": "In our tests on over 100 crystals, our DFT code's and VASP's mean charges of an element differed by 0.01 e in the median, and by about 0.3 e at most, in perchlorates, where our DFT code's match a calculation with all the electrons."}, "notes": ["Sites are numbered by element in the order of the structure's list, and are given only where an element's atoms differ by 0.05 e or more.", "A Bader charge is not an oxidation state: in a salt it's usually smaller, and in an alloy it also counts how the atoms share the space.", "Our own script averages the atoms' charges, and gives any maximum of the density on a bond between two like atoms of a non-metal or metalloid to those atoms.", "The values leave out spin–orbit coupling.", "The remaining notes are on the crystal's structure and ground state.", "r²SCAN binds monovalent Cu in halides too weakly against divalent Cu and the metal, by 0.3 to 0.5 eV for each Cu atom in our tests against measurement. So it makes the real CuCl, CuBr and CuI unstable, and halides with less Cu too stable.", "r²SCAN+rVV10 puts Cu's and Ag's filled d levels too high, so such a compound's gap is typically 0.6 to 1.1 eV too narrow, and can close."], "structure": {"cell": {"a": 21.268, "b": 7.343, "c": 4.028, "beta": 91.37}, "sites": [["Cu", "2a", 0, 0.0002, 0], ["H", "4c", 0.0609, 0.4568, 0.1776], ["H", "4c", 0.12, 0.8647, 0.6324], ["H", "4c", 0.1587, 0.6186, 0.0729], ["H", "4c", 0.2458, 0.1655, 0.604], ["H", "4c", 0.2475, 0.4727, 0.809], ["C", "4c", 0.0986, 0.3865, 0.0533], ["C", "4c", 0.1538, 0.0985, 0.7557], ["C", "4c", 0.1542, 0.4774, 0.9945], ["C", "4c", 0.2045, 0.2165, 0.7267], ["C", "4c", 0.2049, 0.3948, 0.8417], ["P", "4c", 0.0849, 0.1631, 0.9502], ["O", "4c", 0.1604, 0.9279, 0.6308], ["I", "2b", 0, 0.7652, 0.5]], "relaxed_in": "r²SCAN+rVV10", "starting_structure": "a measured one from the Crystallography Open Database"}, "values": {"mean_charges_e": {"Cu": 0.35, "H": 0.18, "C": -0.2, "P": 1.38, "O": -1.17, "I": -0.5}, "charges_of_unlike_sites_e": {"H1": 0.09, "H2": 0.59, "H3": 0.05, "H4": 0.07, "H5": 0.07, "C1": -0.85, "C2": -0.15, "C3": 0.0, "C4": 0.0, "C5": -0.01}, "mean_basin_volumes_Å3": {"Cu": 15.7, "H": 5.9, "C": 12.1, "P": 18.2, "O": 18.2, "I": 45.5}}, "ground_state": {"method": "r²SCAN+rVV10", "program": "our DFT code", "energy_above_hull_meV_per_atom": 258, "magnetic_order": "none"}, "run_times": {"this_property": ["Our DFT code, r²SCAN+rVV10 single point with Bader charges (26 atoms, 120 k-points): 26 s on 16 vCPUs (AMD EPYC)."]}}